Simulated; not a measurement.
{"series": "surface segregation, as the face changes (dopant: B; its sublattice: cation sites; crystal: InP; cover: none)", "what_changes": "the face", "about": "These values are gathered from the members' own records, and the series may have further members that aren't given here. A pair of members is compared in the methods that have both. The methods disagree on it if two put it in opposite orders, each by more than any stated margin, and it's otherwise too close to tell if one is within that margin. Signs are counted likewise. A percentage is null where the mean size is within the margin. Agreement between methods doesn't show that they're right.", "quantities": [{"quantity": "the segregation energy from a deep layer to the lowest site in the outermost layer of the atoms that it replaces, with any cover left in place, in eV", "methods_and_checks": ["Plane-wave PAW DFT on slabs in the DFT code, with no zero-point terms. The structures were relaxed with r²SCAN+rVV10, and any other method is a single point on those. This sort of step missed our check against measurements. Against 6 measured segregation enthalpies on Si(001) and Ge(001), r²SCAN+rVV10 was off by 0.29 eV on average (53% of their mean size), and too low in 4. On the same structures the error was 0.30 eV (53%) in HSE06-D3(BJ), 0.26 eV (47%) in rev-vdW-DF2, 0.28 eV (51%) in RPBE. Of 9 differences over 0.3 eV between those cases, r²SCAN+rVV10 had the right sign in 8, and was off by 0.39 eV (72%) on average. The references are all one laboratory's, from growth that may not have reached equilibrium, and no compound was checked. RPBE has no dispersion term, so can put a state that dispersion binds, as it does a large adsorbed molecule, far too high. The methods' agreement is therefore also counted without it. "], "members": [{"member": "(001)-2×4 with mixed dimers", "note": "Its own record lists a doubt.", "r²SCAN+rVV10": 0.35, "HSE06-D3(BJ)": 0.42, "rev-vdW-DF2": 0.58, "RPBE": 0.42, "ωB97M-V": 0.37}, {"member": "(110)", "r²SCAN+rVV10": -0.51, "HSE06-D3(BJ)": -0.51, "rev-vdW-DF2": -0.37, "RPBE": -0.45, "ωB97M-V": -0.47}], "agreement": {"margin": 0.03, "all methods but RPBE": {"on_each_member's_sign": {"agree": 2, "disagree": 0}, "on_each_pair's_order": {"agree": 1, "disagree": 0}}, "all methods": {"on_each_member's_sign": {"agree": 2, "disagree": 0}, "on_each_pair's_order": {"agree": 1, "disagree": 0}}, "HSE06-D3(BJ) against r²SCAN+rVV10": {"on_each_member's_sign": {"agree": 2, "disagree": 0}, "on_each_pair's_order": {"agree": 1, "disagree": 0}, "mean_difference": 0.035, "mean_absolute_difference_as_percent_of_the_mean_size": 8.1, "mean_absolute_difference_in_changes_between_members_as_percent_of_their_mean_size": 8.1}, "rev-vdW-DF2 against r²SCAN+rVV10": {"on_each_member's_sign": {"agree": 2, "disagree": 0}, "on_each_pair's_order": {"agree": 1, "disagree": 0}, "mean_difference": 0.185, "mean_absolute_difference_as_percent_of_the_mean_size": 43.0, "mean_absolute_difference_in_changes_between_members_as_percent_of_their_mean_size": 10.5}, "ωB97M-V against r²SCAN+rVV10": {"on_each_member's_sign": {"agree": 2, "disagree": 0}, "on_each_pair's_order": {"agree": 1, "disagree": 0}, "mean_difference": 0.03, "mean_absolute_difference_as_percent_of_the_mean_size": 7.0, "mean_absolute_difference_in_changes_between_members_as_percent_of_their_mean_size": 2.3}, "RPBE against r²SCAN+rVV10": {"on_each_member's_sign": {"agree": 2, "disagree": 0}, "on_each_pair's_order": {"agree": 1, "disagree": 0}, "mean_difference": 0.065, "mean_absolute_difference_as_percent_of_the_mean_size": 15.1, "mean_absolute_difference_in_changes_between_members_as_percent_of_their_mean_size": 1.2}}}, {"quantity": "the segregation energy from a deep layer to the lowest site in the second outermost layer of the atoms that it replaces, with any cover left in place, in eV", "methods_and_checks": ["Plane-wave PAW DFT on slabs in the DFT code, with no zero-point terms. The structures were relaxed with r²SCAN+rVV10, and any other method is a single point on those. This sort of step missed our check against measurements. Against 6 measured segregation enthalpies on Si(001) and Ge(001), r²SCAN+rVV10 was off by 0.29 eV on average (53% of their mean size), and too low in 4. On the same structures the error was 0.30 eV (53%) in HSE06-D3(BJ), 0.26 eV (47%) in rev-vdW-DF2, 0.28 eV (51%) in RPBE. Of 9 differences over 0.3 eV between those cases, r²SCAN+rVV10 had the right sign in 8, and was off by 0.39 eV (72%) on average. The references are all one laboratory's, from growth that may not have reached equilibrium, and no compound was checked. RPBE has no dispersion term, so can put a state that dispersion binds, as it does a large adsorbed molecule, far too high. The methods' agreement is therefore also counted without it. "], "members": [{"member": "(001)-2×4 with mixed dimers", "note": "Its own record lists a doubt.", "r²SCAN+rVV10": -0.28, "HSE06-D3(BJ)": -0.29, "rev-vdW-DF2": -0.29, "RPBE": -0.43, "ωB97M-V": -0.34}, {"member": "(110)", "r²SCAN+rVV10": -0.31, "HSE06-D3(BJ)": -0.36, "rev-vdW-DF2": -0.29, "RPBE": -0.3, "ωB97M-V": -0.32}], "agreement": {"margin": 0.03, "all methods but RPBE": {"on_each_member's_sign": {"agree": 2, "disagree": 0}, "on_each_pair's_order": {"agree": 0, "disagree": 0, "too_close_to_tell": 1}}, "all methods": {"on_each_member's_sign": {"agree": 2, "disagree": 0}, "on_each_pair's_order": {"agree": 0, "disagree": 1}}, "HSE06-D3(BJ) against r²SCAN+rVV10": {"on_each_member's_sign": {"agree": 2, "disagree": 0}, "on_each_pair's_order": {"agree": 0, "disagree": 0, "too_close_to_tell": 1}, "mean_difference": -0.03, "mean_absolute_difference_as_percent_of_the_mean_size": 10.2, "mean_absolute_difference_in_changes_between_members_as_percent_of_their_mean_size": null}, "rev-vdW-DF2 against r²SCAN+rVV10": {"on_each_member's_sign": {"agree": 2, "disagree": 0}, "on_each_pair's_order": {"agree": 0, "disagree": 0, "too_close_to_tell": 1}, "mean_difference": 0.005, "mean_absolute_difference_as_percent_of_the_mean_size": 5.1, "mean_absolute_difference_in_changes_between_members_as_percent_of_their_mean_size": null}, "ωB97M-V against r²SCAN+rVV10": {"on_each_member's_sign": {"agree": 2, "disagree": 0}, "on_each_pair's_order": {"agree": 0, "disagree": 0, "too_close_to_tell": 1}, "mean_difference": -0.035, "mean_absolute_difference_as_percent_of_the_mean_size": 11.9, "mean_absolute_difference_in_changes_between_members_as_percent_of_their_mean_size": null}, "RPBE against r²SCAN+rVV10": {"on_each_member's_sign": {"agree": 2, "disagree": 0}, "on_each_pair's_order": {"agree": 0, "disagree": 0, "too_close_to_tell": 1}, "mean_difference": -0.07, "mean_absolute_difference_as_percent_of_the_mean_size": 27.1, "mean_absolute_difference_in_changes_between_members_as_percent_of_their_mean_size": null}}}]}